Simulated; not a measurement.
{"formula": "Mn2FePt", "space_group": "I-4m2", "property": "magnetocrystalline anisotropy and orbital moments", "method": {"name": "r²SCAN with spin–orbit coupling, in the projected form, by second variation, summed by tetrahedra", "program": "dft", "known_error": "On 20 ferromagnetic metals in our tests, given their measured structures and orders, it had the measured easy direction for 16 and the anisotropy constant within a factor of two for 10, but another order can reverse its sign. r²SCAN has no unique form for spins that can tilt. On 60 random magnets with small cells, in the DFT code but with smearing, older PAW data and coarser k-meshes, the spin–orbit part in its multicollinear form, which we trust less, differed from the projected form's by a median of 21%, and had the other sign for 6. In the projected form, second variation came within 10% of self-consistent runs for 56 of the 58 of those that had both."}, "notes": ["The anisotropy field is 2K/M, the magnetic hardness is √(K/μ₀M²), and the bound on the energy product is for a coercivity as large as that field.", "With so heavy an element, second variation can be a third off a self-consistent result.", "The anisotropy is for 0 K, and includes the dipolar energy. We haven't tested the orbital moments against measurements.", "The remaining notes are on the crystal's structure and ground state.", "r²SCAN puts the magnetic metals Cr, Fe and Co too low in energy beside many of their compounds, so one that has been made can seem unstable, most of all where that element is among its competing phases.", "r²SCAN can give a metal moments that are too large, or that the real one lacks, and can choose the wrong order.", "r²SCAN's large moments on Mn made several metals' volumes over 5% too large in our tests."], "structure": {"cell": {"a": 3.747, "c": 7.86}, "sites": [["Mn", "2a", 0, 0, 0], ["Mn", "2c", 0, 0.5, 0.25], ["Fe", "2b", 0, 0, 0.5], ["Pt", "2d", 0, 0.5, 0.75]], "relaxed_in": "r²SCAN", "starting_structure": "a calculated one from the Alexandria database"}, "values": {"anisotropy_constant_MJ_per_m3": 6.56, "anisotropy_energy_meV_per_magnetic_atom": 0.75, "easy_axis": "c", "direction_is_clear_of_the_k_point_error": true, "anisotropy_field_T": 28, "magnetic_hardness_parameter": 4.81, "bound_on_the_energy_product_kJ_per_m3": 71, "spin_magnetisation_T": 0.6, "orbital_moments_μB": {"spins along c": {"Mn1": 0.016, "Mn2": 0.011, "Fe": 0.062, "Pt": 0.039}, "spins along a": {"Mn1": 0.022, "Mn2": 0.016, "Fe": 0.051, "Pt": 0.051}}}, "ground_state": {"method": "r²SCAN", "program": "dft", "energy_above_hull_meV_per_atom": 99, "magnetic_order": "ferrimagnetic"}, "notes_on_the_results": {"notes": ["In the calculated order, spins are parallel out to 2.65 Å, and opposed in all of the Fe–Mn2 pairs at 2.71 Å and in all of the Mn1–Mn2 pairs at 2.71 Å. An element's sites are numbered as they come in the structure. The real crystal's pattern can be another.", "Spin–orbit coupling is added to the collinear state by second variation. In r²SCAN the spin moments within atomic spheres are Mn1 3.65, Mn2 −3.77, Fe 2.91, Pt 0.15 μB. The magnetic atoms are taken to be those of Mn1, Mn2 and Fe.", "The easy axis is c. Spins at right angles to it, along a, cost 0.75 meV per magnetic atom more, so K = 6.56 MJ/m³, to within about 0.32 from the k-points and how they are summed.", "In meV per magnetic atom, the energy along a less that along c is made of +0.86 from spin–orbit coupling in second variation with smearing, +0.00 from removing the smearing and −0.11 from the dipolar fields between the atoms (without a sample's shape). Half the change in each element's spin–orbit energy is Mn +0.13, Fe +0.23, Pt +0.50. That splits what two elements cause together equally between them, and would add up to the first part if second order were exact.", "Orbital moments are means over a site's atoms, projected on orthogonalised (Löwdin) atomic orbitals, in second variation, and positive where parallel to the atom's spin.", "The dipolar part is summed over the spin density of the run without spin–orbit coupling. It leaves out each atom's field on itself, taking an atom to be all the points that lie nearest to it.", "In its projected form, r²SCAN sees the spin density only along the direction that is being tested, so a tilt of the spins away from that direction has no exchange field.", "The finest k-mesh has 6,912 points. The directions' energies are summed on it by tetrahedra, which have no smearing but converge more slowly with the k-mesh. The density, the spin and orbital moments and the elements' shares have a Gaussian smearing of 0.1 eV. The PAW data and the cutoff, of 627 eV, are the defaults of the DFT code."]}, "run_times": {"this_property": ["r²SCAN single point (4 atoms, 864 k-points, spin-polarised): 13 s on 4 vCPUs (Intel Xeon).", "NumPy and SciPy, dipolar sum over the spin density: 1 s on 4 vCPUs (Intel Xeon).", "r²SCAN single point with force-theorem magnetic anisotropy, continued from the converged state (4 atoms, 864 k-points, 6,912-point k-mesh for the non-self-consistent bands, spin-polarised): 2.0 min on 4 vCPUs (Intel Xeon).", "Together these used 8.9 vCPU-minutes."]}}